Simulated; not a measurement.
{"formula": "VPd4Au", "space_group": "Pmmm", "property": "magnetic moments under pressure", "method": {"name": "r²SCAN, from cells of slightly less and more volume with the shape and atoms relaxed, at 0 K", "program": "dft", "known_error": "In our tests of r²SCAN on three strongly magnetic metals, the net moment's fall with pressure was within 12% of the measured one in two of them, but three times too small in YFe₂, and in 29 crystals whose d ln m/d ln V was 1 or more, another meta-GGA found no magnetic order in half, and typically differed by a factor of two in the rest."}, "notes": ["The values leave out spin–orbit coupling.", "The remaining notes are on the crystal's structure and ground state.", "r²SCAN can give a metal moments that are too large, or that the real one lacks, and can choose the wrong order."], "structure": {"cell": {"a": 2.788, "b": 3.911, "c": 8.299}, "sites": [["V", "1a", 0, 0, 0], ["Pd", "2q", 0, 0, 0.3215], ["Pd", "2t", 0.5, 0.5, 0.1584], ["Au", "1h", 0.5, 0.5, 0.5]], "relaxed_in": "r²SCAN", "starting_structure": "a calculated one from the Alexandria database"}, "values": {"log_moment_slope_with_log_volume": 2.29, "hydrostatic_bulk_modulus_GPa": 177}, "ground_state": {"method": "r²SCAN", "program": "dft", "energy_above_hull_meV_per_atom": 15, "magnetic_order": "antiferromagnetic"}, "notes_on_the_results": {"notes": ["With 2% less and more volume (steps of 0.02 in ln V), and the shape and atoms relaxed, in the same magnetic order, the pressure changes by +3.73 and −3.34 GPa, which is a bulk modulus of 177 GPa. Each 1% of volume changes a by 0.36%, b by 0.31% and c by 0.33%.", "The integral of the spin density's size, which is 0.34 μB per atom, changes by −4.65% when squeezed and by +4.52% when stretched, so d ln m/d ln V is 2.29."]}, "run_times": {"this_property": ["r²SCAN relaxation in a fixed cell, 8 runs (12 atoms, 500 k-points, spin-polarised): from 28 s (1 step) to 54 s (4 steps) on 16 vCPUs (AMD EPYC), summing to 5.2 min."]}}